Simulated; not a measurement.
{"material": "amorphous SiO₂/largely crystalline HfO₂ with an oxide layer of 50% Be and 50% Y", "family": "dipole layers between amorphous silica and largely crystalline hafnia", "design": {"dopant": "Be", "codopant": "Y", "share": 50}, "added_cations_1e14_per_cm2": {"Be": 3.63, "Y": 3.63}, "method": "Learned potentials made this structure. NEP89 quenched the two films, and PET-MAD relaxed them, and then, with every mass set to 25 u, melted the middle of the stack at 5000 K, held it at 3200 K for 4.5 ps, cooled it to 1400 K in 9 ps and then to 100 K, and relaxed it. r²SCAN at 500 eV (PAW, Γ point, dipole correction) then relaxed it for up to 12 steps, towards 0.12 eV/Å. Atoms tagged 0 stayed where the potentials put them, and those tagged 2 moved as one body. The undoped stacks' and crystalline oxides' values were calculated beforehand in the DFT code, with the same PAW files. A threshold shift is the vacuum step of a blank, which is the same stack with a layer of HfO₂, less this stack's.", "check_against_measurements": "This method missed its check: for six elements, differences between mean shifts were 0.32 V off, where 0.25 was allowed and predicting no change gives 0.44. That supports a large change's direction, and not its size. The other quantities are unchecked. No measured shift was compared for Be. Measured with Y alone, in other stacks: −0.14 V for 0.1 nm of its oxide, and −0.22 V for 0.7 nm (Zheng et al., IEEE Transactions on Electron Devices, 2022).", "limits": "There is no silicon channel, gate metal or fixed charge, and the layer was put at the interface by hand. The potentials have no explicit long-range electrostatics. PET-MAD's energies favour large dipoles more than r²SCAN's do, so it probably exaggerates differences between layers. The slab's free faces can set its gap. The melt's height is fixed by an assumed volume for each oxide, which the added thickness mostly repeats.", "note": "This is one small glass. Its step scatters from glass to glass by 0.6 to 1.2 V, depending on the layer, so only the mean of many is a prediction. A state's shares are as the DFT code divides it among the atoms, and another division would give other shares.", "zero_of_the_shifts": "The blank only adds HfO₂ to HfO₂, which should shift nothing, yet its vacuum step lies 0.26 ± 0.05 V from that of the stack with no layer, for an unknown cause. So the zero of these shifts is unsure by about that much, and those from the blank were mostly more negative than the measured ones. This layer's mean shift is negative from the blank and positive from the stack with no layer, so the calculation doesn't show which way it moves a threshold.", "threshold_shift_of_all_cells_V": {"mean": -0.148, "standard_error": 0.07, "cells": 128, "mean_from_the_stack_with_no_layer": 0.117}, "r2SCAN": {"vacuum_step_hafnia_less_silica_eV": -1.446, "slab_gap_eV": 3.671, "highest_filled_state_shares": {"Si": 0.0, "O": 0.91, "Hf": 0.02, "Y": 0.0, "Be": 0.07}, "lowest_empty_state_shares": {"Si": 0.0, "O": 0.39, "Hf": 0.6, "Y": 0.0, "Be": 0.0}, "threshold_shift_V": -0.18, "largest_force_left_eV_per_angstrom": 0.084, "dopants": {"Be": {"effective_coordination_number": 3.14, "oxygen_bond_angstrom": 1.569, "share_of_its_oxygens_on_Si": 0.0, "share_of_its_oxygens_on_Hf": 0.9}, "Y": {"effective_coordination_number": 5.76, "oxygen_bond_angstrom": 2.29, "share_of_its_oxygens_on_Si": 0.32, "share_of_its_oxygens_on_Hf": 0.82}}, "Si_O_Si_bridges": 45, "oxygens_on_one_Si": 6, "O_O_bonds": 0}, "structure_from_the_learned_potentials": {"cell_angstrom": [10.5, 10.5, 29.0], "elements": "Si Si O O Si O O Si O Si Si Si O O O O Si Si O O O O Si O O O O O Si O Si O O O O O Si O Si O Si O O O O O O O O O Si O Si Si Si Si O Si O O O O O Si Si O O O O O O Si O O O O O O Hf O O O O O Hf O O Hf O Hf O O Hf O O O Hf Hf O Hf Hf O O Hf O O O O Hf Hf O Hf Hf Hf O O O O Hf O O O O O O O Hf O Hf Hf O O Hf O O O O Hf Hf Hf O Hf O O O O O Y Be O O Y O O Y Be O O Be O Be Y", "tags": "100111101110010111010010101001011010100111000111111010001110000100111010112212212112222221111121121222211212222121211112221111112122212121211122111111111111111111", "positions_angstrom": [[6.428, 3.52, 13.601], [10.06, 7.42, 6.582], [2.42, 7.739, 7.721], [3.608, 7.89, 9.998], [0.382, 0.452, 13.925], [0.59, 3.463, 9.7], [6.795, 5.764, 10.754], [6.4, 3.985, 7.129], [5.68, 10.253, 10.984], [2.767, 1.528, 12.303], [8.642, 1.66, 12.395], [7.18, 6.887, 6.276], [9.618, 8.591, 7.634], [4.145, 0.797, 12.803], [2.889, 2.609, 8.645], [0.738, 9.546, 10.281], [10.025, 3.577, 10.905], [7.82, 5.005, 9.769], [6.654, 5.325, 6.186], [10.364, 4.966, 11.691], [2.307, 5.9, 5.925], [6.117, 7.909, 5.546], [3.957, 4.263, 11.693], [0.992, 3.598, 7.119], [4.386, 4.065, 10.178], [8.722, 7.001, 5.717], [1.307, 6.487, 10.186], [6.251, 1.048, 8.693], [8.091, 9.01, 7.999], [5.31, 4.173, 12.554], [3.432, 8.661, 8.571], [2.323, 0.966, 10.847], [1.606, 1.38, 13.411], [0.709, 1.144, 8.566], [8.492, 3.673, 10.442], [4.889, 4.062, 7.698], [10.274, 6.285, 10.732], [2.571, 5.163, 8.4], [4.986, 8.916, 6.171], [2.045, 8.022, 12.072], [1.63, 0.208, 9.577], [0.373, 9.667, 12.961], [0.806, 8.001, 5.678], [0.138, 6.085, 7.343], [6.625, 2.439, 6.548], [4.82, 8.726, 13.047], [7.938, 0.952, 11.104], [7.674, 2.836, 12.873], [9.416, 8.562, 15.055], [9.144, 6.014, 9.614], [2.634, 7.012, 10.956], [2.778, 10.134, 8.564], [0.632, 8.752, 11.706], [1.266, 2.675, 8.454], [3.678, 4.028, 8.765], [6.469, 0.862, 7.068], [3.507, 5.851, 11.737], [5.382, 10.206, 12.599], [6.734, 10.368, 13.496], [7.447, 4.266, 8.328], [7.717, 10.283, 7.012], [4.834, 8.659, 7.777], [3.55, 8.438, 5.484], [6.903, 0.264, 10.041], [1.484, 5.181, 7.174], [7.299, 7.582, 7.762], [10.058, 2.259, 11.822], [7.775, 9.505, 9.493], [9.291, 0.925, 13.753], [5.354, 0.035, 6.143], [6.896, 4.977, 14.173], [2.321, 7.546, 6.106], [1.329, 4.849, 15.381], [8.987, 4.874, 16.062], [3.602, 4.384, 23.465], [6.048, 7.878, 23.513], [0.02, 1.144, 19.254], [6.367, 6.126, 21.7], [7.484, 0.878, 21.98], [4.999, 4.516, 19.201], [3.646, 6.123, 21.504], [7.348, 6.577, 17.671], [2.357, 7.686, 19.832], [8.901, 9.626, 21.504], [7.485, 4.378, 21.986], [8.855, 7.879, 23.461], [3.601, 0.879, 23.456], [2.236, 7.876, 21.982], [6.043, 0.874, 23.505], [0.972, 6.163, 18.852], [7.986, 9.429, 17.27], [10.093, 4.711, 19.126], [7.607, 9.367, 15.119], [5.075, 7.195, 16.748], [8.849, 0.88, 23.457], [5.722, 9.6, 16.075], [2.95, 5.77, 15.8], [10.149, 6.126, 23.09], [3.059, 2.465, 17.544], [2.236, 4.378, 21.987], [4.901, 9.624, 23.084], [6.366, 2.628, 21.698], [1.121, 9.627, 21.702], [6.379, 5.697, 16.037], [5.568, 10.18, 18.884], [6.046, 4.373, 23.516], [9.953, 7.643, 11.57], [8.895, 2.632, 21.504], [4.898, 6.125, 23.092], [2.233, 0.878, 21.985], [3.646, 2.634, 21.506], [8.455, 6.162, 19.313], [7.487, 7.876, 21.986], [4.482, 8.306, 15.083], [1.117, 6.126, 21.695], [2.782, 6.016, 17.809], [6.792, 3.954, 17.155], [7.564, 7.976, 19.808], [9.267, 2.64, 19.346], [8.853, 4.384, 23.462], [3.649, 9.624, 21.5], [1.116, 2.627, 21.695], [2.811, 0.92, 19.801], [0.395, 9.379, 17.768], [2.411, 4.484, 19.862], [10.044, 7.404, 19.387], [3.655, 2.834, 19.387], [4.427, 6.402, 14.357], [10.148, 9.626, 23.091], [3.947, 6.156, 19.44], [0.798, 7.874, 23.512], [0.792, 0.878, 23.514], [4.898, 2.627, 23.091], [7.779, 1.012, 19.785], [0.796, 4.374, 23.512], [7.579, 4.265, 19.775], [3.605, 7.877, 23.454], [3.67, 9.529, 19.319], [10.147, 2.627, 23.089], [6.342, 8.458, 17.927], [2.5, 7.865, 15.436], [0.574, 8.478, 16.077], [6.372, 9.625, 21.692], [8.895, 6.128, 21.504], [6.762, 7.609, 14.679], [0.772, 0.089, 15.448], [8.92, 2.519, 17.476], [1.469, 0.823, 17.574], [10.445, 5.293, 15.985], [5.795, 2.466, 14.584], [4.575, 4.58, 16.117], [5.072, 2.532, 16.526], [3.044, 9.839, 17.535], [4.926, 7.834, 19.348], [9.272, 9.624, 19.19], [6.361, 3.797, 18.782], [2.932, 3.153, 12.197], [0.36, 6.602, 16.94], [8.355, 3.733, 16.776], [5.633, 2.259, 18.77], [6.382, 0.951, 19.128], [5.974, 6.507, 12.708]]}, "structure_after_r2SCAN": {"cell_angstrom": [10.5, 10.5, 29.0], "elements": "Si Si O O Si O O Si O Si Si Si O O O O Si Si O O O O Si O O O O O Si O Si O O O O O Si O Si O Si O O O O O O O O O Si O Si Si Si Si O Si O O O O O Si Si O O O O O O Si O O O O O O Hf O O O O O Hf O O Hf O Hf O O Hf O O O Hf Hf O Hf Hf O O Hf O O O O Hf Hf O Hf Hf Hf O O O O Hf O O O O O O O Hf O Hf Hf O O Hf O O O O Hf Hf Hf O Hf O O O O O Y Be O O Y O O Y Be O O Be O Be Y", "tags": "100111101110010111010010101001011010100111000111111010001110000100111010112212212112222221111121121222211212222121211112221111112122212121211122111111111111111111", "positions_angstrom": [[6.243, 3.568, 13.621], [10.06, 7.42, 6.582], [2.42, 7.739, 7.721], [3.568, 7.906, 10.005], [0.194, 0.559, 13.863], [0.572, 3.475, 9.687], [6.696, 5.769, 10.744], [6.4, 3.985, 7.129], [5.606, 10.266, 10.926], [2.63, 1.556, 12.264], [8.515, 1.798, 12.353], [7.18, 6.887, 6.276], [9.618, 8.591, 7.634], [4.016, 0.838, 12.74], [2.889, 2.609, 8.645], [0.673, 9.536, 10.23], [10.0, 3.643, 10.879], [7.75, 5.04, 9.77], [6.654, 5.325, 6.186], [10.348, 5.038, 11.643], [2.307, 5.9, 5.925], [6.117, 7.909, 5.546], [3.812, 4.28, 11.658], [0.992, 3.598, 7.119], [4.358, 4.075, 10.184], [8.722, 7.001, 5.717], [1.21, 6.584, 10.112], [6.251, 1.048, 8.693], [8.091, 9.01, 7.999], [5.117, 4.184, 12.564], [3.432, 8.661, 8.571], [2.22, 0.961, 10.826], [1.496, 1.42, 13.396], [0.709, 1.144, 8.566], [8.46, 3.736, 10.444], [4.889, 4.062, 7.698], [10.195, 6.355, 10.694], [2.571, 5.163, 8.4], [4.986, 8.916, 6.171], [1.941, 8.068, 12.052], [1.593, 0.183, 9.551], [0.235, 9.757, 12.91], [0.806, 8.001, 5.678], [0.138, 6.085, 7.343], [6.625, 2.439, 6.548], [4.628, 8.747, 12.891], [7.844, 1.03, 11.086], [7.496, 2.932, 12.852], [9.08, 8.776, 15.029], [9.05, 6.075, 9.597], [2.527, 7.065, 10.923], [2.778, 10.134, 8.564], [0.526, 8.808, 11.687], [1.266, 2.675, 8.454], [3.678, 4.028, 8.765], [6.469, 0.862, 7.068], [3.356, 5.861, 11.674], [5.224, 10.226, 12.516], [6.52, 10.406, 13.465], [7.447, 4.266, 8.328], [7.717, 10.283, 7.012], [4.834, 8.659, 7.777], [3.55, 8.438, 5.484], [6.866, 0.269, 10.034], [1.484, 5.181, 7.174], [7.299, 7.582, 7.762], [9.967, 2.35, 11.821], [7.763, 9.516, 9.494], [9.13, 1.045, 13.683], [5.354, 0.035, 6.143], [6.606, 5.054, 14.186], [2.321, 7.546, 6.106], [0.785, 5.077, 15.312], [8.5, 5.07, 16.13], [2.894, 4.582, 23.373], [5.339, 8.076, 23.42], [-0.64, 1.351, 19.299], [5.658, 6.324, 21.608], [6.775, 1.076, 21.888], [4.363, 4.716, 19.111], [2.938, 6.321, 21.412], [6.696, 6.75, 17.603], [1.689, 7.855, 19.744], [8.192, 9.824, 21.411], [6.776, 4.575, 21.894], [8.146, 8.077, 23.369], [2.892, 1.077, 23.363], [1.527, 8.073, 21.89], [5.334, 1.072, 23.413], [0.342, 6.332, 18.789], [7.367, 9.561, 17.224], [9.448, 4.882, 19.087], [7.216, 9.41, 15.128], [4.462, 7.308, 16.63], [8.14, 1.078, 23.365], [5.173, 9.679, 15.924], [2.439, 5.92, 15.733], [9.44, 6.324, 22.997], [2.456, 2.627, 17.455], [1.527, 4.576, 21.894], [4.192, 9.822, 22.992], [5.657, 2.826, 21.606], [0.412, 9.825, 21.61], [5.824, 5.828, 15.953], [4.872, 10.382, 18.712], [5.338, 4.571, 23.424], [9.858, 7.692, 11.554], [8.186, 2.83, 21.412], [4.189, 6.323, 23.0], [1.524, 1.076, 21.893], [2.937, 2.832, 21.414], [7.813, 6.35, 19.229], [6.779, 8.074, 21.894], [4.029, 8.374, 14.887], [0.408, 6.324, 21.603], [2.185, 6.168, 17.724], [6.232, 4.102, 17.096], [6.891, 8.152, 19.728], [8.601, 2.832, 19.283], [8.144, 4.582, 23.37], [2.94, 9.822, 21.408], [0.407, 2.825, 21.603], [2.144, 1.115, 19.688], [-0.328, 9.66, 17.7], [1.756, 4.678, 19.768], [9.394, 7.578, 19.29], [3.021, 3.032, 19.283], [4.117, 6.456, 14.27], [9.439, 9.824, 22.999], [3.308, 6.344, 19.365], [0.089, 8.072, 23.42], [0.083, 1.076, 23.422], [4.189, 2.825, 22.999], [7.082, 1.197, 19.687], [0.087, 4.572, 23.42], [6.914, 4.451, 19.691], [2.896, 8.075, 23.362], [2.991, 9.711, 19.229], [9.438, 2.825, 22.997], [5.668, 8.611, 17.812], [2.063, 7.972, 15.271], [0.209, 8.72, 16.096], [5.663, 9.823, 21.6], [8.186, 6.326, 21.412], [6.405, 7.647, 14.702], [0.493, 0.256, 15.409], [8.39, 2.654, 17.388], [0.781, 1.063, 17.59], [9.921, 5.53, 15.947], [5.617, 2.538, 14.635], [4.013, 4.664, 15.993], [4.505, 2.658, 16.413], [2.232, 9.884, 17.489], [4.257, 8.033, 19.232], [8.597, 9.802, 19.14], [5.722, 3.991, 18.688], [2.757, 3.178, 12.108], [-0.167, 6.844, 16.889], [7.82, 3.893, 16.724], [4.982, 2.456, 18.672], [5.704, 1.129, 19.013], [5.759, 6.544, 12.67]]}, "run_times": ["melt and quench of 2 cells with the learned potential PET-MAD, 64 runs (162 atoms): 2,547 to 5,842 s each on 4 vCPUs (AMD EPYC, Intel Xeon).", "r²SCAN relaxation, 128 runs (162 atoms): 96 to 943 s each on 16 vCPUs (AMD EPYC, Intel Xeon).", "HSE06 single point, 4 runs (162 atoms): 410 to 901 s each on 16 vCPUs (AMD EPYC, Intel Xeon)."]}